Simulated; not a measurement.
{"step": "CoCp(CO)2* → CoCp(CO)* + CO*", "covered_by": "H*, 24 in the cell, or 15.4 a nm²", "abbreviations": {"Cp": "cyclopentadienyl, C5H5"}, "face": "CoSi(100)", "about": "Part of a network of reactions for the thermal atomic layer deposition of CoSi on itself. The slab was cut from the crystal at rev-vdW-DF2's lattice (a = 4.419 Å), and is 7.5 Å thick, with its lowest 50% of atoms held and Co and Si outermost. In rev-vdW-DF2 it had the lowest surface energy, by only 1 to 3%, of 29 endings of 6 low-index faces that aren't polar, each in its smallest cell, at chemical potentials midway between those of the film's equilibria with its two neighbouring solids. In rev-vdW-DF2's tests of this slab with Cl, CO and an adatom, a finer k-mesh than the energies' moved an energy of adsorption by up to 0.008 eV (0.5%), a wider cell (where the site was the same) by 0.005 eV (0.3%), and more held layers by 0.01 eV (0.7%), where the percentages are of those energies' mean size. The clean slab has no moment in rev-vdW-DF2, but r²SCAN+rVV10 has a magnetic state that is 20 meV an atom lower, which isn't used.", "method": "Plane-wave PAW DFT in our DFT code. rev-vdW-DF2 made the structures and vibrations, from starts that learned potentials proposed, and r²SCAN+rVV10, optB88-vdW and RPBE are single points on those structures. optB88-vdW is close kin to rev-vdW-DF2, so their agreement shows little. RPBE has no dispersion, so it binds large fragments too weakly, to the slab and to each other. A star marks what is adsorbed. Energies are electronic, with no zero-point energy unless they say so. PET-MAD ran with D3 dispersion. The slab is Co64Si64, with its lowest 64 atoms held, in a cell of 1.56 nm² by 25 Å, with a dipole correction. Its k-mesh is 2×2 shifted for structures and 2×2 shifted for energies, which are extrapolated from a Gaussian smearing of 0.2 eV. Each energy had a search for lower electronic states. rev-vdW-DF2's also tested for a magnet, and the other methods have spin only where it found one. In a bond or a structure the slab's atoms are marked (s) and the layer's (l), and z is from the slab's highest atom under the layer alone. Atoms count as bonded within 1.22 times the sum of their covalent radii plus 0.1 Å, and hollows of different stacking aren't told apart. Wavenumbers are with the slab held still, so by the reduced mass the stretch of a bond to one of its atoms is too low, by up to about half where that atom is much the lighter. The layer is held still too, so the stretch of a heavy atom's bond to one of its light atoms can be several times too low. The layer's copies are spectators, and whatever the equation names is added to them. Every structure has that same count, which stay whole on the slab but are arranged anew, and its energy is taken against the layer alone, as its own search arranged it, which needn't be the lowest way. What is added can squeeze the spectators into the rest of a small cell, which can cost more than on a wide face at this coverage. Only a metal atom that is added, bare or in a complex, may bond to spectators, and not if one of its ligands is their like. Any other bond to one counts as another species, and so as another step. Whether such a layer would form, or last at a process's temperature, isn't tested here. Each reactant and product is at its lowest found, in a cell of its own with the whole layer. But CoCp(CO)2* was sought by landing the free molecule, so a lower form may lie behind a barrier. A path may pass through such a form, and the values still count from the given one.", "the_layer_alone_in_rev-vdW-DF2": {"copies_by_their_bonds": {"H to 1 Co and 1 Si": 24}}, "search": "The learned potential PET-MAD began 18 scans and 40 guesses with the bonds half made, tried tops in 112 further arrangements of the spectators, and refined the lowest. DFT tried 4 of its lowest paths, and a lower one may exist. Moves between sites, of the spectators too, are taken to be faster than the step.", "known_errors": ["Against 15 barriers of small molecules on Ru, Rh, Ir and NiAl, derived from measurements (three are those of functionals that match molecular beams, one of them RPBE), the mean absolute error was 0.41 eV (46% of the mean size) in rev-vdW-DF2, 0.50 (55%) in r²SCAN+rVV10, 0.35 (39%) in optB88-vdW and 0.16 (18%) in RPBE. On average rev-vdW-DF2 put the 7 from the gas 0.56 eV (77%) too low, the 5 splittings on the surface 0.29 eV (31%) too low and the 3 recombinations 0.28 eV (22%) too high. In rev-vdW-DF2, 29 differences between them of over 0.2 eV (0.87 on average) were 58% off, and 86% had the right sign. So rev-vdW-DF2 missed our pass mark (0.2 eV and 25%, with differences under 50% off and 85% right in sign). RPBE met it. Trends between faces are barely tested. No measured case had a halogen, a precursor or a large ligand, or was on Mo or a silicide.", "In all 26 whole reactions that were checked against tabulated enthalpies (of metal halides, carbonyls and RuO₄), all four methods put the way from the gaseous precursor to the film too far uphill, by a mean 1.6 to 1.9 eV a molecule (47% to 57% of the mean size). Their spread doesn't show this error, and how it's shared among the steps is unknown.", "That check is of clean faces. Among spectators only two values were checked, water's binding among O on Ru and CO's barrier to burning among O on Rh (with 0.44 of a layer, against the measured 0.5), and the mean absolute error was 0.18 eV (20% of the mean size) in rev-vdW-DF2, 0.33 (37%) in r²SCAN+rVV10, 0.18 (21%) in optB88-vdW and 0.27 (30%) in RPBE. These are too few for a pass.", "A lower arrangement may exist. A fragment that is no step's reactant has seldom had such a start.", "Of 161 random states and tops on covered faces, a search twice as long from another seed found one lower by over 0.1 eV for 29 (18%), by 1.12 eV at most, and only a higher one for 25. It found one for 1 of the 2 that had none.", "In 14 random cases with no spin in the narrower cells, VASP's r²SCAN+rVV10 gave the saddles' heights over their two ends within 0.008 eV of this program's on average (1.0% of their mean size), and 0.04 eV at worst."], "outcome": "The top is a saddle that was converged on DFT's forces, with a negative curvature along its mode. DFT relaxations from its two sides gave the structures before and after it. Those could stop at 0.05 eV/Å, so either may be a shelf and no true minimum.", "top_above_the_reactants_eV": {"covered": {"rev-vdW-DF2": 0.63, "r²SCAN+rVV10": 0.71, "optB88-vdW": 0.77, "RPBE": 0.94, "range": "0.31 eV, 41% of their mean size (0.14 eV without RPBE)"}, "clean": {"rev-vdW-DF2": 0.24, "r²SCAN+rVV10": 0.32, "optB88-vdW": 0.36, "RPBE": 0.53}}, "top_above_the_free_molecule_eV": {"covered": {"rev-vdW-DF2": -0.82, "r²SCAN+rVV10": -0.96, "optB88-vdW": -0.72, "RPBE": 1.22, "range": "2.18 eV, 234% of their mean size (0.24 eV without RPBE)", "signs": "differ, but only by RPBE's"}, "clean": {"rev-vdW-DF2": -1.98, "r²SCAN+rVV10": -2.18, "optB88-vdW": -1.91, "RPBE": -0.26}}, "rise_of_the_top_from_the_clean_face_eV": {"rev-vdW-DF2": 1.16, "r²SCAN+rVV10": 1.21, "optB88-vdW": 1.19, "RPBE": 1.48, "range": "0.32 eV, 25% of their mean size (0.05 eV without RPBE)", "signs": "agree"}, "entrance": "PET-MAD pressed the molecule through the layer onto the slab and lifted it off in several ways, and DFT relaxed only the highest point of the lowest one or two, with the height of its centre held and springs that keep its bonds from stretching far, which can raise it. A point whose layer then moved by over 0.8 Å is passed over, so the easiest way in may be lower. It lay 3.7 Å from the slab, and at -0.32 eV against the free molecule in rev-vdW-DF2. So no clear barrier over the gas was seen, but the potential may hide one further in.", "rates": {"about": "By transition-state theory, at kT/h over the highest in free energy of the top and the two sides, with no tunnelling, diffusion or count of equivalent paths. Where two fragments meet, a constant is per site, and is to be multiplied by both coverages. The adsorbate's atoms vibrate harmonically on a rigid slab, with imaginary modes and those under 50 cm⁻¹ raised to that, which understates the entropy of what is loosely bound. They leave out the layer's own vibrations and the entropy of its arrangements. The products apart have no energy here, so no rise to them is counted.", "°C": [200, 300, 400], "forward": {"rev-vdW-DF2_zero_point_change_to_the_top_eV": -0.07, "rev-vdW-DF2_prefactor_over_the_top_at_300_°C_per_s": "2.1e+12", "log10_rate_constant_per_s": {"rev-vdW-DF2": [6.2, 7.3, 8.1], "r²SCAN+rVV10": [5.4, 6.6, 7.5], "optB88-vdW": [4.8, 6.1, 7.1], "RPBE": [2.9, 4.6, 5.8], "range": [3.3, 2.7, 2.3], "range_without_RPBE": [1.4, 1.2, 1.0]}}, "from_the_gas": {"about": "Of an ideal gas that is trapped at every collision, and then either leaves or takes this step, on 15 sites a nm². It assumes a free way to where the path begins, which may be a ready hole in the layer, so the real chance may be orders of magnitude lower.", "collisions_per_site_and_s_at_10_Pa": [6000.0, 5500.0, 5000.0], "log10_chance_per_collision_if_the_way_in_is_free": {"rev-vdW-DF2": [0.0, -0.1, -0.4], "r²SCAN+rVV10": [0.0, 0.0, 0.0], "optB88-vdW": [0.0, -0.3, -0.9], "RPBE": [-19.5, -17.1, -15.4], "range": [19.5, 17.1, 15.4], "range_without_RPBE": [0.0, 0.3, 0.9]}}}, "in_rev-vdW-DF2": {"apart": {"CoCp(CO)2*": "Co to 1 Co and 1 Si; C to 1 Co"}, "along_the_path": {"before": {"eV_against_the_top_on_the_structures_mesh": -0.04, "parting_Co1–C12_Å": 2.07, "bonded": "Co to 2 Co and 1 Si; C to 1 Co (×3)"}, "top": {"eV_against_the_top_on_the_structures_mesh": 0.0, "parting_Co1–C12_Å": 2.46, "bonded": "Co to 2 Co and 1 Si; C to 1 Co (×3)"}, "after": {"eV_against_the_top_on_the_structures_mesh": -0.02, "parting_Co1–C12_Å": 2.88, "bonded": "Co to 2 Co and 2 Si; C to 1 Co (×3)"}}, "at_the_top": {"bonds_to_the_slab_Å": {"Co1–Si(s)": [2.33], "Co1–Co(s)": [2.59, 2.66], "C6–Co(s)": [2.16], "C8–Co(s)": [2.05], "C12–Co(s)": [1.75]}, "own_bonds_Å": {"Co1–C2": 1.97, "Co1–C4": 2.09, "C2–C4": 1.45, "C4–C6": 1.46, "C6–C8": 1.44, "Co1–C10": 2.25, "C2–C10": 1.42, "C8–C10": 1.5, "C12–O13": 1.17, "Co1–C14": 1.74, "C14–O15": 1.16}, "bader_charge_e": -0.47, "bader_charges_e": {"Co1": 0.39, "C2": -0.09, "C4": -0.1, "C6": -0.11, "C8": -0.12, "C10": -0.13, "C12": 0.8, "O13": -1.13, "C14": 0.87, "O15": -1.13}, "work_function_eV": {"the_layer_alone": 4.58, "with_it": 4.42}, "wavenumbers_cm-1": "44i 56 77 91 117 122 135 142 173 189 281 300 370 425 439 452 476 490 527 575 621 736 765 777 818 844 861 902 944 982 1016 1043 1062 1226 1273 1304 1354 1378 1887 1937 3014 3096 3102 3111 3119", "to_the_nearest_spectators_Å": ["H7–H(l) 2.09", "H9–H(l) 2.20", "H11–H(l) 2.29"], "structure_Å": "Co1 0.00 0.00 1.58; C2 0.10 -0.91 3.32; H3 -0.37 -0.35 4.13; C4 1.46 -0.79 2.84; H5 2.20 -0.10 3.24; C6 1.81 -2.01 2.13; H7 2.82 -2.41 2.15; C8 0.62 -2.80 1.99; H9 0.60 -3.88 2.19; C10 -0.49 -1.96 2.56; H11 -1.50 -2.32 2.72; C12 -2.41 0.52 1.69; O13 -2.92 0.32 2.73; C14 -0.03 1.56 2.34; O15 -0.18 2.50 3.01; Co(s) 0.57 0.27 -0.93; Si(s) -0.97 -1.31 -0.08; Co(s) -1.99 0.81 0.01; Co(s) 1.17 -2.28 0.09; H(l) 4.17 -2.35 0.55; H(l) -1.05 -4.46 0.86; H(l) -2.25 -2.36 0.56"}}, "notes": ["In RPBE the reactant lies above the free molecule at this structure, so barriers and rates from that state mean little there."], "run_times": ["a search for a fragment's layers with the learned potential PET-MAD (165 atoms): 6,448 s on 16 vCPUs (Intel Xeon).", "anneals by molecular dynamics, and relaxations with a learned potential, and not DFT (152 atoms): 93 s on one shared H100.", "relaxations with a learned potential, and not DFT (152 atoms): 2 s on one shared H100.", "rev-vdW-DF2 relaxation of a slab in our DFT code, 4 runs (152 atoms): 98 to 201 s each on 16 vCPUs (AMD EPYC).", "rev-vdW-DF2 single point on a slab in our DFT code, with a search for lower electronic states, 4 runs (152 to 167 atoms): 52 to 1,657 s each on 16 vCPUs (AMD EPYC, Intel Xeon).", "a search for a fragment's poses with the learned potential PET-MAD (143 atoms): 3,022 s on 16 vCPUs (AMD EPYC).", "a search for a step's saddles with the learned potential PET-MAD, 2 runs (143 to 167 atoms): 3,346 to 4,243 s each on 16 vCPUs (AMD EPYC).", "a search for a fragment's poses among spectators with the learned potential PET-MAD (167 atoms): 2,126 s on 16 vCPUs (Intel Xeon).", "rev-vdW-DF2 search for a saddle and its ends in our DFT code, with the learned potential PET-MAD choosing the steps (167 atoms): 3,705 s on 16 vCPUs (AMD EPYC).", "r²SCAN+rVV10 single point on a slab in our DFT code, with a search for lower electronic states, 2 runs (152 to 167 atoms): 201 to 406 s each on 16 vCPUs (AMD EPYC).", "optB88-vdW single point on a slab in our DFT code, with a search for lower electronic states, 2 runs (152 to 167 atoms): 39 to 186 s each on 16 vCPUs (AMD EPYC, Intel Xeon).", "RPBE single point on a slab in our DFT code, with a search for lower electronic states, 2 runs (152 to 167 atoms): 28 to 102 s each on 16 vCPUs (AMD EPYC).", "rev-vdW-DF2 force constants of an adsorbate by finite differences in our DFT code, 3 runs (167 atoms): 1,292 to 3,770 s each on 16 vCPUs (AMD EPYC, Intel Xeon)."]}